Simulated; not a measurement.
{"formula": "AgMnO2", "space_group": "Cmcm", "property": "dielectric response", "method": {"name": "r²SCAN+U (U = 1.7 eV on Mn) finite displacements for the vibrations and the Born charges, by forces and Berry phases, and HSE06 perturbation theory for the electronic permittivity, at 0 K, in its magnetic order", "program": "dft", "known_error": "In our tests of this method on magnetic insulators in which HSE06 gave a value, most of them with a U, the electronic permittivity was typically 5% from the measured one (12 crystals, whose mean errors reached 10%), and the static one typically 7% (15, many measured at room temperature, whose mean errors reached 21%)."}, "notes": ["Perturbation theory here doesn't take r²SCAN with spin, so the electronic permittivity is HSE06's, on the same structure.", "The indices and the reflectance, at normal incidence, hold well below the gap and above the vibrations, and the polarisability is by Clausius and Mossotti's relation. A single permittivity is a mean over directions, and the single index and the reflectance follow from the mean electronic permittivity. The principal indices are listed lowest first, and the birefringence is their spread.", "Tensors have x along a and y in the plane of a and b, and a Born tensor is that of the atom at its site's listed position, with a row for each direction of the field.", "The listed frequencies are harmonic, at Γ and transverse, with each degenerate set given once. Stability away from Γ wasn't calculated.", "The remaining notes are on the crystal's structure and ground state.", "In our tests on oxides, the gap in r²SCAN with a U missed measured ones by 0.5 eV on average, and was about as often too wide as too narrow.", "r²SCAN+U can choose the wrong magnetic order, or give one to a crystal that really has none.", "With a U, an order of the d orbitals can distort a crystal far more than it really does."], "caution": "Some of these results are doubtful; see the notes after them.", "values": {"static_permittivity": 9.94, "electronic_permittivity": 5.8, "ionic_permittivity": 4.14, "refractive_index": 2.41, "principal_refractive_indices": [2.286, 2.323, 2.601], "birefringence": 0.315, "reflectance_below_the_gap": 0.171, "electronic_polarisability_Å3_per_formula_unit": 7.42, "static_permittivity_tensor": [[12.0, 0, 0], [0, 10.5, 0], [0, 0, 7.27]], "electronic_permittivity_tensor": [[6.77, 0, 0], [0, 5.23, 0], [0, 0, 5.4]], "born_charges_e": [{"site": "Ag", "mean": 1.07, "tensor": [[0.68, 0, 0], [0, 0.61, 0], [0, 0, 1.93]]}, {"site": "Mn", "mean": 3.12, "tensor": [[4.64, 0, 0], [0, 2.71, 0.21], [0, -0.43, 2.02]]}, {"site": "O", "mean": -2.1, "tensor": [[-2.66, 0, 0], [0, -1.66, -0.11], [0, 0.23, -1.98]]}], "infrared_active_frequencies_cm-1": [27, 83, 91, 207, 246, 319, 349, 496, 625, 673], "permittivity_that_each_adds": [0.04, 0.05, 0.06, 0.46, 0.01, 1.24, 0.09, 1.69, 0.47, 0.02], "other_optical_frequencies_cm-1": [39, 56, 61, 166, 314, 316, 383, 399, 486, 640, 670], "highest_polar_longitudinal_frequency_cm-1": 704}, "structure": {"cell": {"a": 2.901, "b": 5.603, "c": 12.427}, "sites": [["Ag", "4c", 0, 0.3718, 0.25], ["Mn", "4a", 0, 0, 0], ["O", "8f", 0, 0.3632, 0.0823]], "relaxed_in": "r²SCAN+U (U = 1.7 eV on Mn)", "starting_structure": "a calculated one from the Materials Project"}, "ground_state": {"method": "r²SCAN+U", "program": "dft", "energy_above_hull_meV_per_atom": 0, "magnetic_order": "antiferromagnetic"}, "notes_on_the_results": {"notes": ["Of the 4.14 that the ions add to the mean permittivity, 1.69 comes from the vibration at 496 cm⁻¹ (kinetic energy 67% O and 33% Mn), 1.24 from that at 319 cm⁻¹ (72% O and 28% Mn) and 0.47 from that at 625 cm⁻¹ (75% O and 22% Mn). The lowest vibration that adds 0.1 or more is at 207 cm⁻¹ (80% Mn and 20% O), and adds 0.46. The polar vibrations' mean frequency, weighted by what each adds and taken over inverse squares, is 323 cm⁻¹. That leaves out those under 91 cm⁻¹, which together add only 0.09.", "The lowest optical vibration's kinetic energy is 64% Mn and 36% O, and the highest one's 77% O and 23% Mn.", "Where the gap without exact exchange is narrow or closed, as it is here, HSE06's electronic permittivity can be far off.", "The structure's symmetry forbids piezoelectricity.", "For comparison, the crystal was relaxed again and calculated wholly in PBEsol, with a U of 3.9 eV on Mn. Its volume there is 0.9% smaller, and its space group is Pbcm. Its gap on the k-mesh is then 0.77 eV. That gives a mean electronic permittivity of 7.87 and a static one of 11.8, with the lowest vibration at 32 cm⁻¹. That relaxation, and any run in PBEsol with phonons or Berry phases, count in this record's times, but not in its values.", "The remaining notes are on the crystal's structure and ground state.", "The crystal's relaxation began in space group P6_3/mmc with 8 atoms in the primitive cell, and didn't keep that symmetry.", "Against the structure on which the magnetic orders were first compared, the lowest one's relaxation strains the crystal by up to 5.6% and shifts atoms by up to 0.20 Å."]}, "run_times": {"this_property": ["r²SCAN+U finite-difference Γ-point phonons with their ground state (32 atoms, 60 k-points, spin-polarised): 10 min on 16 vCPUs (Intel Xeon).", "r²SCAN+U single point with Berry-phase polarisation, 14 runs (32 atoms, 147 k-points, spin-polarised): 14 s to 4.6 min each on 16 vCPUs, summing to 39 min.", "HSE06 single point (32 atoms, 24 k-points, spin-polarised): 14 min on 16 vCPUs (Intel Xeon).", "HSE06 DFPT permittivity and Born charges with their ground state (32 atoms, 24 k-points, further k-points of its own for the field's response, spin-polarised): 25 min on 32 vCPUs (Intel Xeon).", "PBEsol+U single point, 2 runs (32 atoms, 24 k-points, spin-polarised): 31 to 35 s each on 4 vCPUs (Intel Xeon).", "PBEsol+U single point, 2 runs (32 atoms, spin-polarised): 21 s (100 k-points) and 34 s (128 k-points) on 16 vCPUs (Intel Xeon).", "PBEsol+U search for the lowest filling of the orbitals (32 atoms, 8 k-points, spin-polarised, light settings): 25 s on 4 vCPUs (Intel Xeon).", "PBEsol+U relaxation (32 atoms, 48 k-points, spin-polarised, 7 steps): 27 s on 16 vCPUs (Intel Xeon).", "PBEsol+U single point with band energies, 3 runs (32 atoms, 100 k-points, spin-polarised): from 12 s (bands at 20 k-points) to 31 s (bands at 38 k-points) on 16 vCPUs, summing to 68 s.", "PBEsol+U DFPT Γ-point phonons, permittivity and Born charges with their ground state (32 atoms, 60 k-points, further k-points of its own for the field's response, spin-polarised): 6.6 min on 16 vCPUs (Intel Xeon).", "Together these used 33 vCPU-hours."]}}